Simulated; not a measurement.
{"formula": "RbMg2Zn2P3", "space_group": "R-3m", "property": "refractive index and optical absorption", "method": {"name": "r²SCAN by independent particles, moved to HSE06's gap, without excitons, local fields, phonons or spin–orbit coupling", "program": "dft", "known_error": "In our tests on 54 crystals with direct gaps over 1.2 eV, it missed the refractive index measured below the gap by 3% on average, while Abbe numbers were about a quarter too high, and absorption near the edge was often only half the measured."}, "values": {"refractive_index_at_long_wavelengths": 2.92, "electronic_permittivity": 8.52, "refractive_index_at_589_nm": 3.25, "refractive_index_at_589_nm_by_polarisation": {"across c": 3.05, "along c": 3.66}, "birefringence_at_long_wavelengths": 0.084, "birefringence_at_589_nm": 0.608, "abbe_number": null, "onset_of_direct_absorption_at_1_per_μm_eV": 0.97, "onset_above_band_gap_eV": 0.07, "onset_of_direct_absorption_at_10_per_μm_eV": 1.88, "direct_absorption_at_589_nm_per_μm": 12, "efficiency_of_an_ideal_solar_cell_0.5_μm_thick_by_direct_absorption_percent": 26.7}, "structure": {"cell": {"a": 4.232, "c": 34.686}, "sites": [["Rb", "3a", 0, 0, 0], ["Mg", "6c", 0, 0, 0.4208], ["Zn", "6c", 0, 0, 0.1954], ["P", "3b", 0, 0, 0.5], ["P", "6c", 0, 0, 0.2624]], "relaxed_in": "r²SCAN", "starting_structure": "a calculated one, made by putting other elements into a structure from the Materials Project or the Crystallography Open Database and relaxing it with the learned potential PET-OMat"}, "ground_state": {"method": "r²SCAN", "program": "dft", "energy_above_hull_meV_per_atom": 55, "magnetic_order": "none"}, "notes_on_the_results": {"notes": ["Every transition is moved up by 0.35 eV, which makes the least direct gap 0.91 eV, as in HSE06. That is also its band gap.", "The transition across r²SCAN's least direct gap, at Γ, is allowed: its Kane energy 2|p|²/m is 1.80 eV, as a mean over polarisations (2.7 across c and 0.00 along c). That is summed over the 2 transitions within about 0.03 eV of the lowest.", "Some polarisation reaches 1 per μm at 0.94 eV, and at 1.55 eV all of them do, a spread of 0.60 eV. By axis, it is first reached at 0.94 eV across c and 1.55 eV along c.", "Up to 8 eV, the mean ε₂, smoothed by 0.1 eV, has peaks of 4.4 at 2.2 eV, 12 at 3.8 eV and 17 at 4.9 eV.", "Light of 589 nm lies above the direct gap, so the index there is the real part of a complex one, which we haven't tested and which can change fast with the wavelength. The mean index doesn't rise from 656 nm to 486, where it is 3.35 and 2.87, so it has no Abbe number.", "Sunlight (AM1.5G) offers 52.1 mA/cm² above the band gap of 0.91 eV, of which a film 500 nm thick on a mirror, with no reflection at its front, absorbs 46.7. With only the radiative loss of a perfect absorber with that gap, a film's efficiency would be 26.7%.", "The onsets share the error of HSE06's gap. In our tests on 27 semiconductors to which it gave under 1 eV, HSE06 missed the measured gap by 0.2 eV on average.", "The remaining notes are on the crystal's structure and ground state.", "At its size, the gap in r²SCAN is typically 20 to 40% too narrow, by our tests, and can be under half the real one."]}, "run_times": {"this_property": ["HSE06 single point with band energies (8 atoms, 100 k-points, bands at 2 k-points): 12 s on 16 vCPUs (AMD EPYC).", "r²SCAN single point with independent-particle optics (8 atoms, 196 k-points, 69 bands, k·p interpolation between the k-points): 57 s on 4 vCPUs (Intel Xeon).", "r²SCAN single point with independent-particle optics (8 atoms, 196 k-points, 1 k-point for the optics, 13 empty bands): 8 s on 4 vCPUs (Intel Xeon).", "Together these used 7.5 vCPU-minutes."]}}